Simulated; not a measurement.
{"formula": "Sr5Nb4O15", "space_group": "P-3c1", "property": "effective masses", "method": {"name": "r²SCAN without spin–orbit coupling or phonons, as the bare bands' conductivity masses, averaged over each edge's carriers at 300 K", "program": "The DFT code and BoltzTraP2 26.3.1"}, "notes": ["A carrier's mass is the harmonic mean over directions.", "The distance to the next band is the least at one k-point, among the states within 0.1 eV of the edge.", "The remaining notes are on the crystal's structure and ground state.", "In a wide-gap oxide of Ti, V, Nb, Ta, Mo or W, the gap in r²SCAN is typically 0 to 15% below the measured edge of absorption, by our tests."], "caution": "Some of these results are doubtful; see the notes after them.", "values": {"electron_mass_mₑ": 1.7, "electron_masses_by_direction_mₑ": {"in the ab plane": 1.2, "along c": 14}, "electron_density_of_states_mass_mₑ": 1.8, "effective_density_of_conduction_states_at_300_K_per_cm3": 6.1e+19, "conduction_bottom_at": "Γ", "distance_to_the_next_conduction_band_eV": 0.0, "hole_mass_mₑ": 6.6, "hole_masses_by_direction_mₑ": {"in the ab plane": 4.8, "along c": 24}, "hole_density_of_states_mass_mₑ": 14, "effective_density_of_valence_states_at_300_K_per_cm3": 1.3e+21, "valence_top_at": "M", "distance_to_the_next_valence_band_eV": 0.0}, "structure": {"cell": {"a": 5.672, "c": 22.955}, "sites": [["Sr", "2a", 0, 0, 0.25], ["Sr", "4d", "1/3", "2/3", 0.0297], ["Sr", "4d", "1/3", "2/3", 0.3583], ["Nb", "4c", 0, 0, 0.0906], ["Nb", "4d", "1/3", "2/3", 0.1972], ["O", "6f", 0.4568, 0, 0.25], ["O", "12g", 0.1024, 0.3321, 0.4444], ["O", "12g", 0.1198, 0.3322, 0.6539]], "relaxed_in": "r²SCAN", "starting_structure": "a measured one from the Crystallography Open Database"}, "ground_state": {"method": "r²SCAN", "program": "dft", "energy_above_hull_meV_per_atom": 0, "magnetic_order": "none"}, "notes_on_the_results": {"on_the_method": {"known_error": "We have no test on bands as narrow as its holes', whose masses depend strongly on the functional, and whose real carriers often hop as small polarons, while in our tests the electrons' masses of 12 semiconductors were 8% off HSE06's."}}, "run_times": {"this_property": ["r²SCAN single point with band energies, 5 runs (48 atoms, 16 k-points): from 18 s (bands at 19 k-points) to 12 min (bands at 320 k-points) on 16 vCPUs (AMD EPYC), summing to 29 min.", "r²SCAN single point with band energies (48 atoms, 16 k-points, bands at 1 k-point): 11 s on 4 vCPUs (AMD EPYC).", "BoltzTraP2, band interpolation and Boltzmann transport (48 atoms, 24 bands, 379 irreducible k-points): 7 s on 4 vCPUs (AMD EPYC).", "Together these used 7.7 vCPU-hours."]}}